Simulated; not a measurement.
{"formula": "Ba4SrTe5", "space_group": "R-3m", "property": "band gap under pressure", "method": {"name": "r²SCAN+rVV10, from cells of slightly less and more volume with the shape and atoms relaxed, at 0 K", "program": "dft", "known_error": "In our tests of r²SCAN on nine mostly stiff crystals without moments, the gap's dE/d ln V was on average 1.0 eV from the measured one and its dE/dP 7 meV per GPa, though a soft crystal's error per GPa can be many times that."}, "notes": ["The slopes leave out spin–orbit coupling, which can change them.", "The remaining notes are on the crystal's structure and ground state.", "The gap in r²SCAN+rVV10 is typically 20 to 30% too narrow, by our tests.", "With spin–orbit coupling a gap in r²SCAN+rVV10 is usually too narrow, so it needn't be nearer the real one than the gap without."], "caution": "The crystal's structure or ground state is in some doubt; see the notes after the results.", "values": {"gap_slope_with_pressure_meV_per_GPa": -61.3, "gap_slope_with_log_volume_eV": 2.03, "least_direct_gap_slope_with_log_volume_eV": 1.99, "hydrostatic_bulk_modulus_GPa": 33.1}, "structure": {"cell": {"a": 4.91, "c": 60.21}, "sites": [["Ba", "6c", 0, 0, 0.2007], ["Ba", "6c", 0, 0, 0.398], ["Sr", "3a", 0, 0, 0], ["Te", "3b", 0, 0, 0.5], ["Te", "6c", 0, 0, 0.0987], ["Te", "6c", 0, 0, 0.3026]], "relaxed_in": "r²SCAN+rVV10", "starting_structure": "a guess, made by putting other elements into another crystal's structure, and relaxing or resizing it with learned potentials"}, "ground_state": {"method": "r²SCAN+rVV10", "program": "dft", "energy_above_hull_meV_per_atom": 5, "band_gap_eV": 1.9, "band_gap_with_spin_orbit_eV": 1.65, "magnetic_order": "none"}, "notes_on_the_results": {"notes": ["With 2% less and more volume (steps of 0.02 in ln V), and the shape and atoms relaxed, the pressure changes by +0.69 and −0.63 GPa, which is a bulk modulus of 33.1 GPa. Each 1% of volume changes a by 0.34% and c by 0.32%.", "The r²SCAN+rVV10 gap changes by −42 meV when squeezed and by +39 meV when stretched, so dE/d ln V is 2.03 eV and dE/dP is −61.3 meV per GPa.", "The least direct gap changes by −41 meV when squeezed and by +39 meV when stretched, so its dE/d ln V is 1.99 eV and its dE/dP is −60.2 meV per GPa.", "The remaining notes are on the crystal's structure and ground state.", "Learned potentials relaxed some other structures of this formula and put them higher, and DFT didn't calculate them, so one may still be lower."]}, "run_times": {"this_property": ["r²SCAN+rVV10 relaxation in a fixed cell, 5 runs (10 atoms, 121 k-points): from 9 s (2 steps) to 13 s (3 steps) on 16 vCPUs (AMD EPYC), summing to 55 s.", "r²SCAN+rVV10 single point with band energies, 3 runs (10 atoms, 25 k-points, bands at 17 k-points): 11 to 12 s each on 4 vCPUs (AMD EPYC), summing to 35 s.", "Together these used 17 vCPU-minutes."]}}